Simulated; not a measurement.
{"formula": "TbHo3S6", "space_group": "P2_1/m", "property": "point defect", "of": {"defect": "S vacancy", "site": ["S", "2e", 0.1122, 0.25, 0.9626]}, "method": {"name": "DD-RSH-CAM supercell at one k-point, with the atoms held where r²SCAN left them after a search in PBEsol, and corrected for its size", "program": "VASP 6.6.1, with our DFT code for the band gap and the permittivities, and pydefect 0.10.1 for the correction", "known_error": "Seven anion vacancies' levels were 0.2 eV from measured ones on average."}, "notes": ["A shallow level's depth isn't the hybrid's own, since the model takes its mass and permittivity from the study in r²SCAN.", "The remaining notes are on the crystal's structure and ground state.", "Tb and Ho are calculated as trivalent, with their 4f electrons held in the core, so those moments and levels are left out. Their PAW files are pslibrary's, regenerated with an added f projector that was set by agreement with VASP.", "The gap in r²SCAN is typically 20 to 30% too narrow, by our tests."], "caution": "Some of these results are doubtful; see the notes after them.", "structure": {"cell": {"a": 10.966, "b": 3.925, "c": 11.233, "beta": 108.77}, "sites": [["Tb", "2e", 0.0452, 0.25, 0.1913], ["Ho", "2e", 0.1611, 0.25, 0.5843], ["Ho", "2e", 0.4343, 0.25, 0.3317], ["Ho", "2e", 0.682, 0.25, 0.0032], ["S", "2e", 0.1122, 0.25, 0.9626], ["S", "2e", 0.3973, 0.25, 0.5623], ["S", "2e", 0.4774, 0.25, 0.1127], ["S", "2e", 0.7433, 0.25, 0.7757], ["S", "2e", 0.8077, 0.25, 0.2509], ["S", "2e", 0.9184, 0.25, 0.5975]], "relaxed_in": "r²SCAN", "starting_structure": "a calculated one from the Alexandria database"}, "values": {"host_band_gap_eV": 2.19, "stable_charges": [2, 1, 0], "further_charges_may_be_stable": true, "transition_levels": [{"charges": "+2/+1", "above_valence_band_eV": 2.04, "below_conduction_band_eV": 0.15, "kind": "shallow donor"}, {"charges": "+1/0", "above_valence_band_eV": 2.16, "below_conduction_band_eV": 0.04, "kind": "shallow donor"}]}, "ground_state": {"method": "r²SCAN", "program": "our DFT code", "energy_above_hull_meV_per_atom": 3, "magnetic_order_without_4f_moments": "none"}, "notes_on_the_results": {"notes": ["Charges from +2 to 0 were calculated, in a supercell of 60 atoms whose images lie 11.0 Å apart. There, at one mean-value k-point, away from Γ, VASP relaxed seven defect structures with PBEsol, and then, with r²SCAN, the best at each charge that the defect held. A relaxation stops, often at its first step in the second functional, once it is predicted to gain under 4 meV more in the first or 8 meV in the second, and that gain is counted. One that runs out of steps may have up to 50 meV left. The size correction (after Kumagai and Oba) uses a static permittivity of 14.6 to 17.7 by axis. Of three sites it is on the one that is lowest at a charge of +2, by 0.10 and 0.75 eV in PBEsol. Its other charges were started only there, and on another site its levels may differ. Of the six sites that S has, only three were calculated.", "VASP then ran DD-RSH-CAM on two of the defect's structures and on the perfect cell, with the atoms held. Those are the states that were stable in r²SCAN or might become so, and the hybrid hasn't tested any other charge. The valence-band top is the perfect cell's highest level, moved by r²SCAN's step from its k-point to the true top, and the gap of 2.2 eV is DD-RSH-CAM's by our DFT code. The 4f electrons of Tb and Ho are held in the core, so any band edge, level or trapping that they would bring is left out. DD-RSH-CAM's share of exact exchange falls from 100% at short range to 16% at long range, which is the inverse of the crystal's electronic permittivity, and is half way between at 0.4 Å.", "As the Fermi level rises through the gap, the defect's charge goes from +2 to +1, then 0. (+2/+1) is shallow: no deeper state of its electron was found, and a hydrogen-like model with a calculated band mass of 0.72 free-electron masses binds it by roughly 0.15 eV. (+1/0) is shallow: no deeper state of its electron was found, and a hydrogen-like model with a calculated band mass of 0.72 free-electron masses binds it by roughly 0.038 eV. No negative state was found to be stable in the gap.", "Counting from the valence-band top, the study from r²SCAN's energies, in HSE06's gap of 1.9 eV, has (+2/+1) shallow, about 0.15 eV from the conduction-band bottom by a hydrogen-like model; (+1/0) shallow, about 0.038 eV from the conduction-band bottom by a hydrogen-like model.", "At a charge of +2, its 3 nearest Tb (at first 2.81 to 2.89 Å away) move about 0.25 Å outwards, its 2 nearest Ho (at first 2.92 Å away) move about 0.25 Å outwards, and its 2 nearest S (at first 3.43 Å away) move about 0.2 Å inwards.", "In DD-RSH-CAM some of the charge is in a band at a charge of +1, so that state is left out.", "No run was made at a negative charge, since the search stops where PBEsol shows no level of the defect's own for more electrons, so such a state isn't ruled out.", "These further numbers aren't settled. A state at a charge of +1 isn't counted, since some of the charge is in a band. If it is counted, then by DD-RSH-CAM's own states, at +2 and +1, (+2/+1) lies 0.26 eV below the conduction-band bottom. The energy of so spread an electron depends on the cell. At its one k-point, the perfect crystal's lowest empty level lies 0.31 eV above the conduction-band bottom, and the electron gains up to 0.25 eV by exchange with itself."]}, "run_times": {"this_property": ["Our DFT code, r²SCAN DFPT permittivity and Born charges with their ground state (20 atoms, 48 k-points, 336-point k-mesh for the field's response in a reduced basis): 8.6 min on 16 vCPUs (Intel Xeon).", "Our DFT code, RPA@r²SCAN dielectric matrix at one q-point with its ground state (20 atoms, 2 k-points, 1,909 empty bands, 150 eV screening cutoff): 1.8 min on 16 vCPUs (Intel Xeon).", "Our DFT code, DD-RSH-CAM single point (20 atoms, 48 k-points): 3.8 min on 32 vCPUs (Intel Xeon).", "Our DFT code, r²SCAN single point (20 atoms, 24 k-points): 16 s on 4 vCPUs (Intel Xeon).", "Our DFT code, HSE06 single point (20 atoms, 48 k-points): 2.0 min on 32 vCPUs (Intel Xeon).", "Our DFT code, r²SCAN single point with band energies (20 atoms, 48 k-points, bands at 4 k-points): 31 s on 4 vCPUs (Intel Xeon).", "Our DFT code, r²SCAN DFPT Γ-point phonons, permittivity and Born charges with their ground state (20 atoms, 48 k-points, 336-point k-mesh for the field's response in a reduced basis): 26 min on 16 vCPUs (Intel Xeon).", "pydefect, finite-size charge corrections, 8 runs: 2 to 3 s each on 4 vCPUs (AMD EPYC), summing to 17 s.", "Its runs, timed or not, include those on the perfect crystal, and the semilocal search for the defect's structures."]}}